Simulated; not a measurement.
{"material": "amorphous Al₆₂Mg₂₃Si₁₅ oxide", "family": "silicate glasses and oxynitrides", "design": {"base": "Al", "second": "Si", "second_percent": 15, "third": "Mg", "third_percent": 23, "fourth": null, "fourth_percent": 0, "nitrogen": 0}, "nominal_atomic_percent": {"Al": 25.2, "Mg": 9.35, "O": 59.35, "Si": 6.1}, "method": "One cell of this glass, which learned potentials quenched from the melt and DFT then relaxed. One cell's values scatter about the glass's. Springs kept the hot anions from pairing. So fast a quench leaves more disorder than a real glass has, and the composition may really crystallise or unmix. VASP then calculated the cells in r²SCAN+rVV10 at one k-point, without spin. A cell counts as relaxed if no force is over 0.15 eV/Å. A learned potential proposes how the ions follow a strain or a field, and directions in which it slides are pinned. That can leave one cell's modulus a fifth too high. The moduli are Voigt's averages, an upper bound. Neighbours are counted within 1.32 times the cation's usual distance to its three nearest anions, and their means are over the cations. The mean bond length averages each kind of bond's median. The formation energy is from the elements' crystals and molecules, whose runs had their own cutoff and k-meshes, with no correction. The electrons' responses are plain r²SCAN's. The spectrum is of independent electrons on a finer mesh, with the empty bands raised by HSE06's shift. Tauc's line is fitted where α is 30,000 to 200,000 per cm, and no gap is given where it ends well below the cells' lowest transitions. The index is at 633 nm, from ε∞ in a finite field, with that spectrum's dispersion.", "check_against_measurements": {"summary": "Against measurements on dense films and bulk glasses of oxides and oxynitrides, this method's mean error, and its root-mean-square error in a change, were: density 1% low and 5% (45 cases); Young's modulus 18% low and 21% (29 cases); index 1% high and 3% (34 cases); dielectric constant κ 3% low and 37% (76 cases); Tauc gap 13% low and 23% (31 cases, and 1 with no value). Over amorphous materials of all sorts, they were 1% high and 2% for 50 bond lengths, and 1% high and 13% for 53 coordination numbers. No formation energy or thermal conductivity was compared.", "properties": {"density": {"bar": "met", "least_change_taken_as_resolved": "12%"}, "Young's modulus": {"bar": "missed, with an error in a change of 21% (23% among films), against a bar of 11% and 64% for predicting no change", "least_change_taken_as_resolved": "26%"}, "refractive index": {"bar": "missed, with an error in a change of 4.1% among films, against a bar of 3.5% and 19% for predicting no change", "least_change_taken_as_resolved": "7%"}, "dielectric constant κ": {"bar": "missed, with an error in a change of 37% (45% among films), against a bar of 15% and 90% for predicting no change", "least_change_taken_as_resolved": "45%"}, "Tauc gap": {"bar": "missed, with an error in a change of 23%, against a bar of 9% and 39% for predicting no change", "least_change_taken_as_resolved": "26%"}, "mean bond length": {"bar": "missed, with an error in a change of 2.7% among films, against a bar of 2% and 22% for predicting no change", "least_change_taken_as_resolved": "4%"}, "mean coordination number": {"bar": "missed, with an error in a change of 13% (15% among films), against a bar of 10% and 69% for predicting no change", "least_change_taken_as_resolved": "17%"}}}, "atoms_in_the_cell": {"Al": 24, "Mg": 9, "O": 57, "Si": 6}, "density_g_per_cm3": 3.001, "youngs_modulus_gpa": 126.267, "mean_coordination": 4.436, "mean_bond_length_angstrom": 1.827, "formation_energy_ev_per_atom": -3.127, "static_dielectric_constant": 7.827, "refractive_index": 1.644, "tauc_gap_ev": 5.584, "bulk_modulus_gpa": 92.033, "shear_modulus_gpa": 49.659, "electronic_dielectric_constant": 2.664, "hse06_gap_between_levels_at_gamma_ev": 4.963, "failures": [], "structure_from_the_learned_potential": {"cubic_cell_side_angstrom": 10.258, "positions_angstrom": {"Al": [[7.323, 4.174, 3.91], [4.499, 5.345, 3.103], [6.294, 1.749, 5.345], [5.692, 5.885, 8.891], [4.869, 8.468, 8.915], [6.887, 8.993, 6.303], [8.642, 5.357, 9.928], [9.645, 3.903, 2.223], [10.028, 5.012, 5.173], [4.3, 0.237, 7.145], [10.242, 2.28, 4.936], [2.062, 0.911, 5.884], [5.665, 6.209, 5.727], [2.822, 5.457, 5.684], [1.161, 5.791, 1.153], [1.999, 0.602, 8.916], [9.852, 0.459, 7.767], [5.824, 3.634, 0.173], [1.979, 2.883, 0.736], [2.125, 3.478, 3.498], [2.975, 5.346, 9.039], [8.046, 7.083, 4.06], [8.043, 8.081, 9.046], [9.569, 2.581, 9.784]], "Mg": [[3.232, 8.448, 4.742], [4.407, 0.466, 0.084], [8.465, 1.485, 2.092], [1.395, 3.298, 7.701], [0.808, 7.746, 8.926], [8.171, 4.113, 7.096], [5.974, 10.028, 3.441], [4.807, 3.451, 7.63], [9.959, 9.82, 4.371]], "O": [[1.251, 5.82, 5.212], [5.343, 1.972, 0.974], [9.927, 9.241, 2.262], [4.424, 8.957, 3.171], [5.961, 5.325, 4.158], [4.557, 4.453, 9.442], [3.551, 9.828, 8.669], [8.612, 5.404, 4.048], [5.137, 1.758, 6.646], [8.169, 1.641, 0.062], [3.135, 2.347, 2.448], [5.513, 1.822, 3.662], [4.01, 6.746, 5.471], [1.929, 3.89, 9.528], [6.878, 5.113, 10.138], [1.814, 6.432, 9.927], [9.996, 3.501, 6.225], [4.708, 8.765, 0.516], [3.387, 4.497, 4.222], [0.105, 2.605, 1.135], [9.238, 8.069, 4.944], [6.359, 2.743, 8.882], [7.457, 10.124, 2.276], [9.007, 5.938, 6.466], [8.441, 9.038, 0.132], [0.365, 1.834, 8.631], [2.562, 1.564, 7.451], [6.052, 0.144, 9.255], [6.44, 7.496, 8.994], [3.341, 10.048, 5.739], [7.289, 3.197, 5.387], [8.149, 0.951, 7.82], [4.122, 6.794, 8.701], [1.924, 4.349, 1.864], [6.848, 0.077, 5.188], [5.391, 9.041, 7.171], [6.751, 7.525, 5.267], [2.352, 8.769, 1.523], [9.698, 5.2, 1.067], [0.707, 7.756, 7.017], [0.856, 6.893, 2.446], [9.216, 6.818, 9.194], [5.152, 4.068, 2.038], [7.828, 7.579, 2.426], [2.974, 4.613, 7.24], [0.266, 0.624, 6.089], [8.383, 8.543, 7.293], [1.804, 2.221, 4.784], [7.967, 3.383, 2.472], [0.274, 3.781, 3.745], [3.966, 6.649, 2.119], [9.011, 3.984, 8.909], [9.358, 1.319, 3.827], [0.655, 9.696, 8.774], [1.494, 9.022, 4.0], [6.032, 5.213, 7.179], [2.605, 1.354, 0.106]], "Si": [[3.9, 8.239, 1.802], [8.367, 8.922, 1.712], [1.114, 8.454, 2.54], [9.53, 7.483, 6.479], [7.133, 1.292, 9.07], [4.742, 2.494, 2.391]]}}, "structure_relaxed_by_dft": {"cubic_cell_side_angstrom": 10.251, "positions_angstrom": {"Al": [[7.312, 4.174, 3.901], [4.497, 5.347, 3.107], [6.289, 1.749, 5.343], [5.688, 5.883, 8.887], [4.875, 8.463, 8.905], [6.886, 8.991, 6.296], [8.643, 5.358, 9.924], [9.637, 3.897, 2.226], [10.021, 5.001, 5.171], [4.293, 0.239, 7.146], [10.233, 2.275, 4.932], [2.062, 0.899, 5.873], [5.663, 6.21, 5.729], [2.821, 5.455, 5.685], [1.166, 5.787, 1.159], [1.99, 0.596, 8.915], [9.837, 0.447, 7.757], [5.825, 3.637, 0.178], [1.983, 2.876, 0.747], [2.121, 3.477, 3.504], [2.975, 5.34, 9.035], [8.04, 7.072, 4.057], [8.048, 8.076, 9.029], [9.568, 2.578, 9.775]], "Mg": [[3.22, 8.44, 4.739], [4.4, 0.461, 0.09], [8.453, 1.481, 2.088], [1.4, 3.289, 7.702], [0.825, 7.741, 8.922], [8.159, 4.108, 7.095], [5.956, 10.018, 3.443], [4.811, 3.447, 7.633], [9.939, 9.815, 4.361]], "O": [[1.252, 5.812, 5.202], [5.334, 1.973, 0.972], [9.909, 9.246, 2.244], [4.41, 8.946, 3.168], [5.96, 5.33, 4.155], [4.558, 4.453, 9.44], [3.543, 9.811, 8.666], [8.61, 5.394, 4.046], [5.137, 1.755, 6.648], [8.165, 1.644, 0.063], [3.123, 2.343, 2.446], [5.504, 1.821, 3.664], [4.008, 6.743, 5.469], [1.938, 3.879, 9.524], [6.879, 5.115, 10.132], [1.815, 6.417, 9.923], [9.98, 3.493, 6.223], [4.713, 8.746, 0.51], [3.393, 4.49, 4.229], [0.11, 2.601, 1.134], [9.242, 8.057, 4.932], [6.355, 2.749, 8.879], [7.435, 10.119, 2.274], [9.005, 5.933, 6.463], [8.411, 9.043, 0.123], [0.363, 1.824, 8.621], [2.562, 1.55, 7.445], [6.034, 0.15, 9.254], [6.447, 7.488, 8.973], [3.348, 10.035, 5.733], [7.28, 3.199, 5.381], [8.138, 0.95, 7.813], [4.12, 6.79, 8.697], [1.919, 4.347, 1.874], [6.847, 0.08, 5.181], [5.393, 9.041, 7.168], [6.757, 7.521, 5.27], [2.35, 8.776, 1.504], [9.695, 5.193, 1.07], [0.725, 7.749, 7.014], [0.853, 6.903, 2.436], [9.222, 6.819, 9.189], [5.145, 4.069, 2.039], [7.819, 7.568, 2.422], [2.968, 4.607, 7.239], [0.264, 0.615, 6.082], [8.391, 8.545, 7.28], [1.804, 2.219, 4.785], [7.952, 3.382, 2.461], [0.273, 3.773, 3.745], [3.945, 6.638, 2.116], [9.015, 3.985, 8.904], [9.354, 1.32, 3.814], [0.646, 9.682, 8.771], [1.488, 9.035, 3.986], [6.034, 5.209, 7.173], [2.605, 1.352, 0.108]], "Si": [[3.894, 8.229, 1.793], [8.345, 8.917, 1.704], [1.108, 8.467, 2.524], [9.539, 7.478, 6.47], [7.123, 1.293, 9.066], [4.732, 2.493, 2.391]]}}, "run_times": ["melt and quench on the learned potential PET-MAD-S 1.6 (with VASP's single points, to correct its pressure), 6 runs (96 to 103 atoms): 4,538 to 5,145 s each on 4 vCPUs (AMD EPYC).", "r²SCAN+rVV10 relaxation in VASP, 6 runs (96 to 103 atoms): 236 to 518 s each on 16 vCPUs (AMD EPYC).", "r²SCAN response to a field in VASP, 4 runs (96 to 103 atoms): 493 to 792 s each on 16 vCPUs (AMD EPYC, Intel Xeon).", "r²SCAN+rVV10 force constants in VASP, 4 runs (96 to 103 atoms): 438 to 953 s each on 16 vCPUs (AMD EPYC).", "r²SCAN+rVV10 elastic constants in VASP, 5 runs (96 to 103 atoms): 640 to 912 s each on 16 vCPUs (AMD EPYC, Intel Xeon).", "HSE06 levels in VASP, 4 runs (96 to 103 atoms): 115 to 197 s each on 16 vCPUs (AMD EPYC).", "r²SCAN optical spectrum in VASP, 4 runs (96 to 103 atoms): 392 to 685 s each on 16 vCPUs (AMD EPYC).", "r²SCAN+rVV10 elastic constants in VASP, with no result: 782 s on 16 vCPUs (AMD EPYC)."]}